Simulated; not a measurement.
{"formula": "CaNi2Sn2", "space_group": "C2/m", "property": "Bader charges", "method": {"name": "r²SCAN, with Bader's analysis of the density", "program": "our DFT code", "known_error": "In our tests on over 100 crystals, our DFT code's and VASP's mean charges of an element differed by 0.01 e in the median, and by about 0.3 e at most, in perchlorates, where our DFT code's match a calculation with all the electrons."}, "notes": ["A Bader charge is not an oxidation state: in a salt it's usually smaller, and in an alloy it also counts how the atoms share the space.", "Our own script averages the atoms' charges, and gives any maximum of the density on a bond between two like atoms of a non-metal or metalloid to those atoms.", "Electrons between the atoms, as in an electride, count as an atom's unless the density has a maximum there.", "The values leave out spin–orbit coupling."], "values": {"mean_charges_e": {"Ca": 1.43, "Ni": -0.58, "Sn": -0.13}, "mean_basin_volumes_Å3": {"Ca": 14.7, "Ni": 17.0, "Sn": 26.1}}, "structure": {"cell": {"a": 10.608, "b": 4.232, "c": 4.704, "beta": 107.03}, "sites": [["Ca", "2a", 0, 0, 0], ["Ni", "4i", 0.2556, 0, 0.8513], ["Sn", "4i", 0.3512, 0, 0.4096]], "relaxed_in": "r²SCAN", "starting_structure": "a calculated one, made by putting other elements into a structure from the Materials Project or the Crystallography Open Database and relaxing it with the learned potential PET-OMat"}, "ground_state": {"method": "r²SCAN", "program": "our DFT code", "energy_above_hull_meV_per_atom": 22, "magnetic_order": "none"}, "run_times": {"this_property": ["Our DFT code, r²SCAN single point with Bader charges (5 atoms, 864 k-points): 31 s on 4 vCPUs (AMD EPYC)."]}}